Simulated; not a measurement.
{"reaction": "[Au(C₂H₃O₂)(H₂O)₃]²⁺ ⇌ [Au(C₂H₃O₂)(OH)(H₂O)₂]⁺ + H⁺", "what": "Loss of a proton from Au(III) with 1 × acetate, at a net charge of +2", "ligand": {"name": "acetate", "as_a_neutral_molecule": "C₂H₄O₂", "SMILES_without_its_movable_protons,_and_with_its_donors_numbered": "[O-:1]C(C)=[O:2]"}, "about": "An equilibrium in water at 25 °C and infinite dilution, of the sort that decides what wet etches, cleans and polishes dissolve and keep in solution. A complex here has one central atom, and is given in its lowest form found, with whatever number of bound waters that has. Ions and ligands are crossed to fill series, so many of these species would really precipitate, polymerise or react further, or form too slowly to be seen, and none of that is considered.", "series": ["Loss of a proton from M(III) with 1 × acetate, at a net charge of +2", "Loss of a proton from Au(III) with 1 × L, at a net charge of +2", "Loss of a proton from Au(III) with n × acetate, at a net charge of +3 − n", "Loss of a proton from Au(III) with 1 × acetate, at a net charge of q"], "method": {"solvent": "There are two models of the water, both inside a continuum. The fuller one gives each solute 12 explicit outer waters, beyond any that are bound to its centre. The other has no outer waters. The continuum has no hydrogen bonds, and hydrates small or highly charged ions too weakly, so without outer waters a reaction that neutralises charge is often too favourable by many powers of ten.", "structures": "The learned potential OrbMol-v2, with a cheap continuum and corrections from DFT, searched the number of bound waters, the donors, the protons' places, the shape and the conformation. The lowest forms were then relaxed in B3LYP-D4 by PySCF, in C-PCM water with SMD's radii, with def2-SVP on H to F, def2-TZVP on heavier atoms (less the main groups' f functions), and diffuse functions on N, chalcogens and halogens. They were ranked by their free energy in ωB97M-V, the main method, less 8 kJ/mol for each bound water, which is our estimate of its gain from outer waters. The lowest was given outer waters, as were any close second and any likely form with one or two more bound waters, which may last only among outer ones. The lowest of those was then taken, by that method and the potential's vibrations, or by DFT's own where those were in doubt. It's used in every method. The model with no outer waters uses the form from which that cluster was begun, which needn't be its own lowest. Except under its clusters, a species is described below as it is with no outer waters.", "outer_waters": "The learned potential searched about 250 arrangements of the outer waters on that form, and B3LYP-D4 relaxed the whole of the likeliest cluster in which the solute keeps its protons and ligands. Its vibrations are from one-sided differences of DFT's forces, less the potential's estimate of their anharmonic error. A solute X has the chemical potential of X(H₂O)₁₂, less that of (H₂O)₁₂ at a twelfth of the liquid's concentration. One minimum so stands for the liquid's many arrangements. Bound waters may come off as it relaxes, which leaves more than 12 outer ones, and those further ones are subtracted at water's own chemical potential. The solute's conformation isn't searched again among the waters, so it may keep an inner hydrogen bond that they would really open. A free ligand, or an ion with only water's ligands, usually has the mean of two or three independent searches. Any CCSD(T) value with outer waters is ωB97M-V's, plus what CCSD(T) changes in the reaction without them, in which each proton is for this counted as H₃O⁺ less H₂O. There is none if a species has another form among the waters.", "free_energies": "All methods share the terms for nuclear motion: a rigid rotor with B3LYP-D4's unscaled harmonic vibrations, from differences of its forces, with Grimme's free-rotor entropy for modes under about 100 cm⁻¹. Small imaginary wavenumbers, which waters' nearly free turns often give, count as real. The terms include the spin's multiplicity and the symmetry number, which for a complex and its clusters is that of its donors on the nearest ideal polyhedron, halved if it's chiral and its ligand isn't. A linear complex has the whole molecule's, if that is larger. Other forms, conformers and orbital degeneracy aren't counted. Solutes are at 1 mol/L, and water is the pure liquid.", "energies": "Final energies are single points by PySCF, in the def2-TZVPD basis with density fitting, in SMD's continuum of water at 25 °C, with SMD18's radii for Br and I and at least 2 Å for each metal. Elements past Kr have def2's scalar-relativistic core potentials, and there is no other relativity, no spin–orbit coupling and no counterpoise correction. The second continuum is C-PCM, with 1.2 times the van der Waals radii (1.32 Å for H, and at least 2.4 Å for metals) and no surface tensions. The values in a vacuum are on the same structures. There most ions with two or more negative charges don't bind their last electrons, which only the basis holds in. CCSD(T) is a composite estimate of its basis limit in a vacuum, with ωB97M-V's solvation energy added: Hartree–Fock in quadruple zeta, MP2's correlation extrapolated from triple and quadruple zeta (both by PySCF), and Psi4's DLPNO-CCSD(T) less its local MP2 in triple zeta, with its normal cut-offs, but for a tight one on pairs and looser ones on triples. The bases are jun-cc-pV(n+d)Z for H, B to F and Al to Cl, cc-pwCVnZ for the d block, and aug-cc-pwCVnZ less its highest diffuse shell for the heavier p block, with core potentials from Cu on. The d block's outer cores and the heavier p block's d shells are correlated, and other cores are frozen. On 14 small reactions of ours, the local approximation was 0.014 eV (0.6% of their mean size) from canonical CCSD(T) on average, and at most 0.04 eV (3%), and bound every complex a little too weakly.", "water": "With outer waters, a water molecule's chemical potential is the step from (H₂O)₁₂ to (H₂O)₁₃, by the means of about 16 searches of each. Without them, it's that of one molecule in the continuum, at 55.34 mol/L.", "protons": "With outer waters, the proton's chemical potential is calculated, as the step from (H₂O)₁₂ to H⁺(H₂O)₁₂. Without them it isn't calculated: its hydration free energy is −1112.5 kJ/mol, which Tissandier and colleagues derived from measurements (as given by Kelly, Cramer and Truhlar, J. Phys. Chem. B 111, 408).", "properties": "Charges, spins and Wiberg's bond orders are of ωB97M-V's orbitals in SMD, in intrinsic atomic orbitals that are built on the free atoms' Hartree–Fock orbitals. The frontier levels are that calculation's too, where the lowest empty one is often a diffuse state, and the dipole is about the centre of mass.", "tests": "Of 464 species that were searched again with twice the starts, 13 came out over 14 kJ/mol lower with outer waters, which is 2.5 powers of ten in a constant, and 13 as much higher. The largest fall was 25 kJ/mol. Of 925 searches of outer waters on ions that had several, 1 ended over 25 kJ/mol above their middle one, or the lower of two. Such a stray is left out, but wouldn't be noticed in a complex with a ligand, which nearly always has only one. In 189 reactions with no outer waters, ωB97M-V/def2-QZVPPD was 2.9 kJ/mol from the main method on average (4.2% of their free energies' mean size). In 189 reactions with no outer waters, ωB97M-V by Psi4 was 0.9 kJ/mol from the main method on average (1.3% of their free energies' mean size).", "runs": "The runs below include those on rival forms, whose warnings needn't apply to the forms that are used."}, "results": [{"model": "with 12 outer waters", "equation": "[Au(C₂H₃O₂)(H₂O)₃]²⁺ ⇌ [Au(C₂H₃O₂)(OH)(H₂O)₂]⁺ + H⁺", "known_error": "Against 183 pKa values of complexes and oxoacids that were measured, or follow from measured constants, ωB97M-V's values with 12 outer waters were 1.6 powers of ten off on average (26% of their mean size), with a mean error of −0.3. The other methods' average misses were: PBE0-D3(BJ) 2.2, r²SCAN-D4 2.6, CCSD(T) 2.1 (on 81). Between like-charged cases that differ only in the ion or the ligand, the 1548 changes were off by 55% of their measured mean size, and 90% of the 1221 of a power of ten or more had the right sign. Within one oxidation state, the 563 changes were off by 80% of their measured mean size, and 85% of the 362 of a power of ten or more had the right sign. The check of ωB97M-V, whose marks were 2 powers of ten, 50% and 85%, was missed. For the 27 with this case's charges, the mean error was −0.4, with a standard deviation of 1.6. Too few have this ion or this ligand to give an error for those.", "scatter": "Independent searches of one solute's outer waters scatter by about 6 kJ/mol, which here is a standard deviation of about 1.4 in the value.", "pKa": {"ωB97M-V": -4.4, "PBE0-D3(BJ)": -4.8, "r²SCAN-D4": -5.1}, "agreement": "The 3 methods agree in sign, and span 0.7, or 16% of ωB97M-V's value. They share the structures and the model of the water, whose errors aren't in that spread."}, {"model": "with no outer waters", "equation": "[Au(C₂H₄O₂)(OH)(H₂O)₂]²⁺ ⇌ [Au(C₂H₃O₂)(OH)(H₂O)₂]⁺ + H⁺", "known_error": "Against 184 pKa values of complexes and oxoacids that were measured, or follow from measured constants, ωB97M-V's values with no outer waters were 3.7 powers of ten off on average (61% of their mean size), with a mean error of −1.6. The other methods' average misses were: PBE0-D3(BJ) 3.7, r²SCAN-D4 3.6, LC-ωPBE-D3(BJ) 3.8, CCSD(T) 4.3 (on 98). Between like-charged cases that differ only in the ion or the ligand, the 1583 changes were off by 91% of their measured mean size, and 87% of the 1256 of a power of ten or more had the right sign. Within one oxidation state, the 564 changes were off by 118% of their measured mean size, and 85% of the 363 of a power of ten or more had the right sign. The check of ωB97M-V, whose marks were 2 powers of ten, 50% and 85%, was missed. For the 27 with this case's charges, the mean error was −3.1, with a standard deviation of 2.6. Too few have this ion or this ligand to give an error for those.", "pKa": {"ωB97M-V": -11.8, "PBE0-D3(BJ)": -9.6, "r²SCAN-D4": -10.9, "LC-ωPBE-D3(BJ)": -9.0, "CCSD(T)": -11.4}, "agreement": "The 5 methods agree in sign, and span 2.8, or 24% of ωB97M-V's value. They share the structures and the model of the water, whose errors aren't in that spread.", "in_another_continuum": {"ωB97M-V in C-PCM": -18.1}}], "free_energy's_parts_kJ_per_mol": {"ωB97M-V energy in a vacuum": 492.4, "ωB97M-V SMD solvation": 605.1, "the protons' cited hydration": -1112.5, "B3LYP-D4 nuclear motion, with spin and symmetry": -52.2, "total with no outer waters": -67.2, "ωB97M-V change to the model with outer waters": 41.8, "total with 12 outer waters": -25.4}, "species": [{"species": "[Au(C₂H₄O₂)(OH)(H₂O)₂]²⁺", "spin": "singlet", "spins_tried": ["singlet"], "coordination_number": 4, "shape": "square planar", "opposite_each_other": ["H₂O and OH", "H₂O and carboxyl O of C₂H₄O₂"], "bonds_to_the_centre": [{"donor": "carboxyl O of C₂H₄O₂", "B3LYP-D4_lengths_Å": [1.997], "ωB97M-V_bond_orders": [0.44]}, {"donor": "OH", "B3LYP-D4_lengths_Å": [1.959], "ωB97M-V_bond_orders": [0.58]}, {"donor": "H₂O", "B3LYP-D4_lengths_Å": [2.033, 2.061], "ωB97M-V_bond_orders": [0.36, 0.3]}], "ωB97M-V_charges_e": {"Au": 1.55, "C₂H₄O₂": 0.25, "H₂O, on average": 0.27, "OH": -0.34}, "the_ligands'_movable_protons_are_on": {"carboxyl O": 1}, "most_positive_proton": {"on": "O", "ωB97M-V_charge_e": 0.475, "B3LYP-D4_bond_length_Å": 0.98}, "ωB97M-V_levels_eV": {"highest filled": -12.003, "lowest empty": -2.376}, "ωB97M-V_dipole_D": 5.51, "ωB97M-V_SMD_solvation_energy_kJ_per_mol": -934.5, "CCSD_T1_diagnostic": 0.0174, "B3LYP-D4_zero_point_energy_kJ_per_mol": 337.6, "symmetry_number": 1, "searched": {"relaxations by the learned potential": 176, "constitutions ranked by DFT": 8, "forms that DFT began to relax": 8}, "B3LYP-D4_harmonic_wavenumbers_cm⁻¹": "38 71 107 114 144 160 188 195 220 239 295 333 415 465 488 544 598 618 690 706 735 893 900 964 1025 1033 1039 1116 1341 1365 1408 1424 1539 1581 1590 1599 2482 3051 3137 3196 3628 3650 3698 3700 3718", "B3LYP-D4_atoms_Å": "Au 0.000 0.000 0.000; O 0.546 -1.905 -0.244; C -0.197 -2.910 -0.508; C 0.457 -4.240 -0.605; O -1.459 -2.831 -0.680; H 0.065 -4.867 0.213; H 0.164 -4.706 -1.558; H 1.546 -4.151 -0.528; O 1.985 0.439 0.340; O -0.412 1.963 0.330; O -1.897 -0.380 -0.304; H 2.153 0.735 1.257; H 2.575 -0.326 0.185; H -0.054 2.537 -0.379; H -1.377 2.131 0.365; H -2.163 0.103 -1.111; H -1.804 -1.859 -0.574", "its_clusters_with_outer_waters": [{"its_form_in_this_cluster": {"form": "[Au(C₂H₃O₂)(H₂O)₃]²⁺", "spin": "singlet", "shape": "square planar", "donors": {"carboxyl O of C₂H₃O₂": 1, "H₂O": 3}}, "hydrogen_bonds_given_to_the_outer_waters": 5, "hydrogen_bonds_taken_from_them": 1, "ωB97M-V_charge_on_them_e": 0.71, "B3LYP-D4_bonds_to_the_centre_Å": {"carboxyl O of C₂H₃O₂": [1.997], "H₂O": [2.003, 2.005, 2.007]}, "ωB97M-V_chemical_potential_less_that_with_no_outer_waters_kJ_per_mol": -72.1}], "the_first_cluster's_B3LYP-D4_atoms_Å": "Au 0.000 0.000 0.000; O 0.913 -1.767 0.179; C 0.313 -2.932 0.229; C 1.277 -4.078 0.364; O -0.911 -3.090 0.157; H 0.730 -5.002 0.586; H 1.821 -4.190 -0.587; H 2.015 -3.862 1.149; O 1.818 0.817 0.194; O -0.846 1.812 -0.139; O -1.845 -0.753 -0.236; H 1.931 1.292 1.111; H 2.580 0.118 0.118; H -0.325 2.588 0.356; H -0.984 2.045 -1.130; H -2.161 -0.593 -1.216; H -1.700 -1.749 -0.105; O 3.476 -1.780 2.580; H 3.701 -1.395 1.705; H 4.299 -1.744 3.091; O -1.354 2.202 -2.619; H -1.794 1.332 -2.778; H -0.569 2.206 -3.189; O 1.959 4.944 -0.597; H 1.487 5.470 -1.260; H 2.328 4.173 -1.090; O 5.298 1.231 -1.109; H 4.540 1.813 -1.349; H 5.839 1.754 -0.498; O 1.451 -0.327 3.698; H 2.186 -0.892 3.345; H 1.519 -0.387 4.663; O 2.921 2.596 -1.695; H 2.647 2.434 -2.611; H 2.382 1.984 -1.151; O 3.834 -0.713 0.010; H 4.486 -0.063 -0.378; H 3.729 -1.420 -0.646; O -5.210 -0.216 -2.833; H -5.574 -1.094 -3.106; H -5.530 0.412 -3.498; O -2.576 -0.270 -2.618; H -2.238 -0.928 -3.247; H -3.574 -0.258 -2.734; O 2.015 1.936 2.461; H 2.913 2.226 2.687; H 1.807 1.154 3.054; O -6.206 -2.681 -3.539; H -6.285 -3.267 -2.768; H -5.630 -3.165 -4.152; O 0.292 3.656 1.111; H 0.891 3.183 1.728; H 0.889 4.166 0.501"}, {"species": "[Au(C₂H₃O₂)(OH)(H₂O)₂]⁺", "spin": "singlet", "spins_tried": ["singlet"], "coordination_number": 4, "shape": "square planar", "opposite_each_other": ["H₂O and OH", "H₂O and carboxyl O of C₂H₃O₂"], "bonds_to_the_centre": [{"donor": "carboxyl O of C₂H₃O₂", "B3LYP-D4_lengths_Å": [1.988], "ωB97M-V_bond_orders": [0.47]}, {"donor": "OH", "B3LYP-D4_lengths_Å": [1.95], "ωB97M-V_bond_orders": [0.59]}, {"donor": "H₂O", "B3LYP-D4_lengths_Å": [2.058, 2.064], "ωB97M-V_bond_orders": [0.31, 0.3]}], "ωB97M-V_charges_e": {"Au": 1.5, "C₂H₃O₂": -0.44, "OH": -0.45, "H₂O, on average": 0.19}, "most_positive_proton": {"on": "O", "ωB97M-V_charge_e": 0.468, "B3LYP-D4_bond_length_Å": 0.978}, "ωB97M-V_levels_eV": {"highest filled": -11.116, "lowest empty": -1.675}, "ωB97M-V_dipole_D": 6.9, "ωB97M-V_SMD_solvation_energy_kJ_per_mol": -329.4, "CCSD_T1_diagnostic": 0.0175, "B3LYP-D4_zero_point_energy_kJ_per_mol": 304.6, "symmetry_number": 1, "searched": {"relaxations by the learned potential": 176, "constitutions ranked by DFT": 10, "forms that DFT began to relax": 9}, "other_forms": [{"form": "[Au(C₂H₄O₂)(OH)₂(H₂O)]⁺", "spin": "singlet", "shape": "square planar", "donors": {"carboxyl O of C₂H₄O₂": 1, "H₂O": 1, "OH": 2}, "the_ligands'_movable_protons_are_on": {"carboxyl O": 1}, "free_energy_above_it_with_no_outer_waters_kJ_per_mol": {"ωB97M-V": -2.5, "PBE0-D3(BJ)": -2.5, "r²SCAN-D4": -2.0, "LC-ωPBE-D3(BJ)": -2.9}}], "B3LYP-D4_harmonic_wavenumbers_cm⁻¹": "20 44 54 99 158 172 181 207 217 234 289 326 460 469 501 576 607 612 710 719 871 900 955 1021 1038 1063 1113 1302 1352 1406 1427 1564 1598 1658 2791 3050 3141 3181 3658 3716 3727 3734", "B3LYP-D4_atoms_Å": "Au 0.000 0.000 0.000; O 1.579 -1.156 0.347; C 2.156 -1.302 1.519; C 3.358 -2.203 1.476; O 1.782 -0.746 2.556; H 4.248 -1.561 1.374; H 3.319 -2.892 0.623; H 3.432 -2.753 2.424; O 0.071 -0.627 -1.845; O -0.206 0.683 1.936; O -1.666 1.094 -0.510; H 0.865 -1.186 -1.921; H 0.576 0.217 2.402; H -0.053 1.645 1.997; H -1.646 1.997 -0.133; H -1.754 1.200 -1.479", "forms_compared_with_outer_waters": {"about": "Each is from its own search, and as DFT left it. Their free energies are by ωB97M-V and the learned potential's vibrations, and are unsure by about 10 kJ/mol. ", "forms": [{"form": "[Au(C₂H₃O₂)(OH)(H₂O)₂]⁺", "spin": "singlet", "shape": "square planar", "donors": {"carboxyl O of C₂H₃O₂": 1, "OH": 1, "H₂O": 2}, "free_energy_kJ_per_mol": 0}, {"form": "[Au(C₂H₄O₂)(OH)₂(H₂O)]⁺", "spin": "singlet", "shape": "square planar", "donors": {"carboxyl O of C₂H₄O₂": 1, "H₂O": 1, "OH": 2}, "the_ligands'_movable_protons_are_on": {"carboxyl O": 1}, "free_energy_kJ_per_mol": 25}]}, "its_clusters_with_outer_waters": [{"hydrogen_bonds_given_to_the_outer_waters": 4, "hydrogen_bonds_taken_from_them": 3, "ωB97M-V_charge_on_them_e": 0.36, "B3LYP-D4_bonds_to_the_centre_Å": {"carboxyl O of C₂H₃O₂": [2.004], "OH": [1.972], "H₂O": [2.014, 2.042]}, "ωB97M-V_chemical_potential_less_that_with_no_outer_waters_kJ_per_mol": -37.3}], "the_first_cluster's_B3LYP-D4_atoms_Å": "Au 0.000 0.000 0.000; O 1.787 -0.109 0.901; C 2.012 0.349 2.109; C 3.377 -0.012 2.628; O 1.192 0.993 2.773; H 4.132 0.083 1.836; H 3.353 -1.067 2.947; H 3.633 0.620 3.488; O 0.570 -1.662 -0.894; O -0.548 1.717 0.961; O -1.783 0.000 -0.937; H -0.142 -1.940 -1.516; H -0.050 1.627 1.823; H -0.112 2.548 0.464; H -1.959 0.902 -1.427; H -1.817 -0.755 -1.630; O -1.596 -1.926 -2.603; H -1.505 -1.501 -3.494; H -2.332 -2.586 -2.658; O 0.489 3.672 -0.207; H -0.106 4.445 -0.071; H 0.447 3.472 -1.176; O -3.614 -3.762 -2.654; H -4.473 -3.375 -2.886; H -3.480 -4.465 -3.310; O 1.033 0.875 -4.089; H 0.234 0.374 -4.369; H 1.580 0.242 -3.564; O -1.311 -0.445 -4.845; H -2.079 0.184 -4.779; H -1.347 -0.821 -5.737; O -1.359 5.695 0.244; H -1.508 6.347 -0.460; H -1.260 6.217 1.057; O 2.570 -0.846 -2.574; H 2.898 -1.607 -3.076; H 1.891 -1.216 -1.956; O 0.174 3.053 -2.836; H 0.545 2.242 -3.293; H 0.245 3.779 -3.473; O -2.280 2.204 -2.076; H -2.593 2.743 -1.302; H -1.414 2.596 -2.363; O -3.340 1.318 -4.455; H -3.092 1.682 -3.572; H -4.194 0.880 -4.317; O -2.961 3.394 0.267; H -2.392 2.778 0.761; H -2.473 4.247 0.300; O 1.219 -3.516 1.050; H 0.827 -4.361 0.784; H 0.958 -2.884 0.340"}], "run_times": ["a search by a learned potential (OrbMol-v2, with a cheap continuum), with single points and forces by B3LYP-D4 in C-PCM water in PySCF, 2 runs (17 to 19 atoms): 237 to 281 s each on 8 vCPUs (AMD EPYC, Intel Xeon).", "relaxation of the likeliest forms by B3LYP-D4 in C-PCM water, in PySCF, 2 runs (16 to 17 atoms): 393 to 543 s each on 8 vCPUs (AMD EPYC, Intel Xeon).", "a search by a learned potential (OrbMol-v2, with a cheap continuum), with single points by B3LYP-D4 in C-PCM water in PySCF (3 atoms): 18 s on 8 vCPUs (AMD EPYC).", "relaxation of the likeliest forms by B3LYP-D4 in C-PCM water, in PySCF (3 atoms): 17 s on 4 vCPUs (AMD EPYC).", "vibrations by B3LYP-D4 in C-PCM water, in PySCF (3 atoms): 5 s on 4 vCPUs (AMD EPYC).", "def2-TZVPD single points in PySCF, in four functionals in SMD water, and in ωB97M-V also in C-PCM and a vacuum, 8 runs (3 to 17 atoms): 11 to 733 s each on 4 vCPUs (AMD EPYC, Intel Xeon).", "vibrations by B3LYP-D4 in C-PCM water, in PySCF, 3 runs (16 to 17 atoms): 206 to 219 s each on 16 vCPUs (AMD EPYC).", "a search of outer waters by a learned potential (OrbMol-v2, with a cheap continuum), 3 runs (52 to 53 atoms): 662 to 1,718 s each on 32 vCPUs (AMD EPYC, Intel Xeon).", "relaxation with outer waters by B3LYP-D4 in C-PCM water, in PySCF, 3 runs (52 to 53 atoms): 516 to 1,295 s each on 16 vCPUs (AMD EPYC).", "vibrations with outer waters by B3LYP-D4 in C-PCM water, in PySCF, 4 runs (52 to 53 atoms): 1,437 to 1,981 s each on 32 vCPUs (AMD EPYC, Intel Xeon).", "def2-TZVPD single points in PySCF, in three functionals in SMD water, 3 runs (52 to 53 atoms): 1,227 to 1,813 s each on 16 vCPUs (AMD EPYC)."]}